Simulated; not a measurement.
{"formula": "RbYS2", "space_group": "R-3m", "property": "point defect", "of": {"defect": "Mg on Y's site"}, "method": {"name": "HSE06 supercell at one k-point, with the atoms held where r²SCAN+rVV10 left them after a search in PBEsol, and corrected for its size", "program": "VASP 6.6.1, with our DFT code for the band gap and the permittivities, and pydefect 0.10.1 for the correction", "known_error": "Only two deep acceptors' levels were checked, which were 0.06 and 0.13 eV deeper than measured; it binds localised holes less deeply than our study in r²SCAN, by up to 2 eV in the widest gaps."}, "notes": ["Charges from +1 to −1 were calculated, in a supercell of 48 atoms whose images lie 11.4 Å apart. There, at one mean-value k-point, away from Γ, VASP relaxed nine defect structures with PBEsol, and then, with r²SCAN+rVV10, the best at each charge that the defect held. A relaxation stops, often at its first step in the second functional, once it is predicted to gain under 4 meV more in the first or 8 meV in the second, and that gain is counted. One that runs out of steps may have up to 50 meV left. The size correction (after Kumagai and Oba) uses a static permittivity of 7.2 to 12.4 by axis.", "This Mg has no valence electron left to give once the defect's charge is −1, so at +1 the further holes are on the host's atoms. Only the nearest neighbours are listed, so longer bonds may be left out.", "The remaining notes are on the crystal's structure and ground state.", "The gap in r²SCAN+rVV10 is typically 20 to 30% too narrow, by our tests."], "caution": "Some of these results are doubtful; see the notes after them.", "structure": {"cell": {"a": 4.046, "c": 22.828}, "sites": [["Rb", "3a", 0, 0, 0], ["Y", "3b", 0, 0, 0.5], ["S", "6c", 0, 0, 0.2313]], "relaxed_in": "r²SCAN+rVV10", "starting_structure": "a measured one from the Crystallography Open Database"}, "values": {"host_band_gap_eV": 3.27, "stable_charges": null, "transition_levels": [{"charges": "+1/-1", "above_valence_band_eV": null, "below_conduction_band_eV": null}]}, "ground_state": {"method": "r²SCAN+rVV10", "program": "our DFT code", "energy_above_hull_meV_per_atom": 0, "magnetic_order": "none"}, "notes_on_the_results": {"notes": ["VASP then ran HSE06 on three of the defect's structures and on the perfect cell, with the atoms held. Those are the states that were stable in r²SCAN or might become so, and the hybrid hasn't tested any other charge. The valence-band top is the perfect cell's highest level, moved by r²SCAN's step from its k-point to the true top, and the gap of 3.3 eV is HSE06's by our DFT code.", "As the Fermi level rises through the gap, the defect's charge seems to go from +1 to −1. (+1/−1) isn't settled: at a charge of 0, the study in r²SCAN, with self-interaction taken out, traps its hole, and the hybrid binds it less than that study does, and by under 0.6 eV if at all, on a structure from that study. Whatever that state's energy, the charges +1 and −1 cross 0.67 eV above the valence-band top and 2.60 eV below the conduction-band bottom, so the acceptor level is at least that deep. The charge of +1 may not be stable at all, since the state at a charge of 0 may lie lower.", "Counting from the valence-band top, the study from r²SCAN+rVV10's energies, in the same gap, has (+1/0) unsettled at 0.35 eV; (0/−1) at 0.68 eV. That study's energy at a charge of 0 isn't plain r²SCAN's, whose self-interaction tends to spread a carrier. The trapped hole's energy is taken from its orbital, as calculated in the same structure without that carrier.", "At a charge of −1, it has 6 S at 2.72 to 2.76 Å, where Y had 6 S at 2.76 Å. At a charge of +1, it has 6 S at 2.47 to 2.81 Å, where Y had 6 S at 2.76 Å, and lies 0.5 Å off the site, and 2 S atoms have moved 0.8 Å towards the defect's site, and two S have formed a bond of 2.15 Å.", "With self-interaction taken out, the study in r²SCAN traps a hole 0.68 eV from the valence-band top, at a charge of 0. Methods can differ by half an eV or more on such a carrier, even on one structure.", "These further numbers aren't settled. A state at a charge of 0 isn't counted, since a carrier is bound less than in r²SCAN with its self-interaction taken out. If it is counted, then by HSE06's own states, at +1, 0 and −1, the metastable (0/−1) lies 0.36 eV above the valence-band top.", "HSE06 often makes so wide a gap too narrow, by a few tenths of an eV or, in the widest, by over 2 eV, so levels may lie further from one edge or both than is given, and one just inside the true gap may be missed."]}, "run_times": {"this_property": ["Our DFT code, r²SCAN single point, 2 runs (4 atoms): 4 s (100 k-points) and 6 s (392 k-points) on 4 vCPUs (AMD EPYC).", "Our DFT code, r²SCAN single point with band energies, 2 runs (4 atoms, 100 k-points): 4 s (bands at 8 k-points) and 6 s (bands at 68 k-points) on 4 vCPUs (AMD EPYC).", "Our DFT code, HSE06 single point (4 atoms, 100 k-points): 10 s on 16 vCPUs (AMD EPYC).", "Our DFT code, r²SCAN single point with band energies (4 atoms, 196 k-points, bands at 4 k-points): 5 s on 4 vCPUs (AMD EPYC).", "Our DFT code, r²SCAN DFPT Γ-point phonons, permittivity and Born charges with their ground state (4 atoms, 100 k-points, further k-points of its own for the field's response): 23 s on 4 vCPUs (AMD EPYC).", "pydefect, finite-size charge corrections, 14 runs: 2 to 3 s each on 4 vCPUs (AMD EPYC), summing to 30 s.", "Its runs, timed or not, include those on the perfect crystal, and the semilocal search for the defect's structures."]}}